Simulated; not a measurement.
{"material": "amorphous SiO₂/largely crystalline HfO₂ with an oxide layer of 75% Ga and 25% Te", "family": "dipole layers between amorphous silica and largely crystalline hafnia", "design": {"dopant": "Te", "codopant": "Ga", "share": 75}, "added_cations_1e14_per_cm2": {"Ga": 5.44, "Te": 1.81}, "method": "Learned potentials made this structure. NEP89 quenched the two films, and PET-MAD relaxed them, and then, with every mass set to 25 u, melted the middle of the stack at 5000 K, held it at 3200 K for 4.5 ps, cooled it to 1400 K in 9 ps and then to 100 K, and relaxed it. r²SCAN at 500 eV (PAW, Γ point, dipole correction) then relaxed it for up to 12 steps, towards 0.12 eV/Å. Atoms tagged 0 stayed where the potentials put them, and those tagged 2 moved as one body. The undoped stacks' and crystalline oxides' values were calculated beforehand in the DFT code, with the same PAW files. A threshold shift is the vacuum step of a blank, which is the same stack with a layer of HfO₂, less this stack's.", "check_against_measurements": "This method missed its check: for six elements, differences between mean shifts were 0.32 V off, where 0.25 was allowed and predicting no change gives 0.44. That supports a large change's direction, and not its size. The other quantities are unchecked. No measured shift was compared for Ga. No measured shift was compared for Te.", "limits": "There is no silicon channel, gate metal or fixed charge, and the layer was put at the interface by hand. The potentials have no explicit long-range electrostatics. PET-MAD's energies favour large dipoles more than r²SCAN's do, so it probably exaggerates differences between layers. The slab's free faces can set its gap. The melt's height is fixed by an assumed volume for each oxide, which the added thickness mostly repeats.", "note": "This is one small glass. Its step scatters from glass to glass by 0.6 to 1.2 V, depending on the layer, so only the mean of many is a prediction. A state's shares are as the DFT code divides it among the atoms, and another division would give other shares.", "zero_of_the_shifts": "The blank only adds HfO₂ to HfO₂, which should shift nothing, yet its vacuum step lies 0.26 ± 0.05 V from that of the stack with no layer, for an unknown cause. So the zero of these shifts is unsure by about that much, and those from the blank were mostly more negative than the measured ones. This layer's mean shift is negative from the blank and positive from the stack with no layer, so the calculation doesn't show which way it moves a threshold.", "threshold_shift_of_all_cells_V": {"mean": -0.071, "standard_error": 0.067, "cells": 128, "mean_from_the_stack_with_no_layer": 0.193}, "r2SCAN": {"vacuum_step_hafnia_less_silica_eV": -2.449, "slab_gap_eV": 3.107, "highest_filled_state_shares": {"O": 0.96, "Si": 0.03, "Hf": 0.0, "Ga": 0.01, "Te": 0.0}, "lowest_empty_state_shares": {"O": 0.44, "Si": 0.0, "Hf": 0.06, "Ga": 0.01, "Te": 0.49}, "threshold_shift_V": 0.588, "largest_force_left_eV_per_angstrom": 0.116, "dopants": {"Ga": {"effective_coordination_number": 3.98, "oxygen_bond_angstrom": 1.844, "share_of_its_oxygens_on_Si": 0.44, "share_of_its_oxygens_on_Hf": 0.33}, "Te": {"effective_coordination_number": 2.94, "oxygen_bond_angstrom": 1.911, "share_of_its_oxygens_on_Si": 0.0, "share_of_its_oxygens_on_Hf": 0.83}}, "Si_O_Si_bridges": 43, "oxygens_on_one_Si": 10, "O_O_bonds": 0}, "structure_from_the_learned_potentials": {"cell_angstrom": [10.5, 10.5, 29.0], "elements": "O O O O Si O Si O O O O O Si O O Si Si Si O Si Si O O O Si O Si O O Si O O O Si O O O O O Si Si O O Si O O O O O Si Si O O O O O O Si Si O Si O O O Si Si O O Si O O Si O Hf Hf O O O O O O O O O O O O Hf O O Hf Hf O O O Hf Hf O O Hf O Hf Hf O Hf Hf Hf Hf O O Hf O Hf O O O O O O O O O O Hf O O O O Hf Hf Hf Hf O O O O Hf O Hf O O Hf O O Ga Ga O Te Ga O O O O O O Ga O O O O Te O O Ga Ga", "tags": "010011110010000101000110111100010010000011101100100010111111000110101101212112222211122112221222111211121121112222121111211121222112122222212111111111111111111111111", "positions_angstrom": [[7.958, 3.794, 7.709], [6.182, 8.502, 10.076], [5.118, 6.359, 5.409], [9.864, 5.05, 6.158], [2.832, 9.793, 9.598], [0.629, 2.908, 9.696], [3.959, 2.842, 10.896], [6.11, 10.253, 11.991], [9.252, 0.925, 7.86], [0.346, 1.408, 5.727], [4.842, 4.059, 11.555], [6.62, 9.999, 7.723], [1.799, 3.466, 8.671], [5.679, 4.941, 7.497], [5.818, 0.955, 5.55], [8.116, 6.476, 12.051], [1.825, 1.175, 6.405], [6.119, 8.622, 11.714], [1.164, 7.209, 6.616], [4.845, 2.131, 6.1], [5.746, 4.946, 5.865], [6.591, 3.819, 9.744], [5.007, 1.656, 10.442], [1.703, 10.051, 6.41], [0.681, 1.424, 10.377], [4.96, 7.741, 12.362], [9.212, 5.854, 14.9], [6.958, 2.418, 11.884], [5.318, 7.782, 7.738], [0.31, 5.913, 7.19], [3.46, 8.271, 6.064], [3.217, 2.27, 12.194], [8.858, 8.914, 8.889], [5.643, 9.071, 8.672], [2.652, 8.987, 10.999], [2.117, 8.838, 8.489], [7.311, 4.863, 5.4], [4.976, 3.59, 5.348], [1.847, 2.175, 7.693], [2.095, 8.552, 6.89], [9.532, 7.528, 9.501], [1.526, 0.18, 14.197], [7.494, 0.626, 9.936], [9.296, 1.217, 6.23], [8.424, 4.488, 15.297], [3.15, 3.501, 9.607], [4.357, 10.012, 8.99], [9.771, 6.56, 8.215], [8.692, 6.607, 10.54], [6.4, 3.652, 8.181], [5.002, 7.804, 6.138], [8.697, 2.614, 5.654], [0.369, 7.861, 10.356], [8.28, 0.032, 5.681], [10.081, 0.298, 10.082], [9.479, 1.491, 15.657], [2.192, 6.586, 11.923], [8.811, 0.04, 9.15], [6.412, 1.085, 11.074], [0.803, 8.553, 12.922], [6.719, 10.214, 6.085], [3.318, 1.574, 5.827], [5.481, 2.404, 7.61], [0.431, 1.632, 11.94], [1.546, 9.003, 14.3], [8.514, 4.124, 6.212], [2.119, 0.723, 9.908], [6.064, 8.851, 5.461], [6.441, 3.895, 11.346], [7.46, 7.934, 12.315], [1.253, 4.799, 7.922], [1.464, 7.968, 11.524], [6.361, 2.555, 21.828], [8.858, 9.556, 19.439], [7.826, 2.552, 23.221], [1.693, 2.575, 18.568], [10.27, 4.358, 20.008], [1.108, 6.055, 21.831], [1.109, 9.559, 21.828], [1.111, 2.558, 21.838], [9.084, 9.568, 21.63], [3.872, 7.809, 23.587], [3.327, 5.572, 14.393], [2.497, 4.466, 16.607], [4.658, 5.544, 17.912], [6.678, 4.3, 23.65], [3.836, 9.569, 21.631], [1.237, 0.531, 18.512], [1.99, 0.868, 16.705], [3.871, 4.307, 23.598], [5.248, 7.803, 22.121], [7.831, 6.052, 23.22], [5.574, 1.142, 16.052], [1.434, 7.808, 23.64], [9.087, 2.556, 21.638], [5.242, 0.805, 22.12], [6.234, 4.284, 18.256], [2.223, 9.136, 18.518], [7.299, 5.864, 17.77], [10.492, 0.808, 22.123], [5.015, 4.238, 19.983], [3.916, 9.595, 19.516], [0.775, 7.883, 17.681], [6.684, 7.803, 23.646], [3.701, 6.023, 19.549], [3.388, 2.64, 19.646], [7.831, 9.556, 23.217], [8.934, 2.663, 19.48], [10.275, 0.926, 19.93], [2.671, 0.722, 19.9], [2.581, 6.055, 23.217], [6.358, 9.554, 21.831], [2.579, 2.556, 23.225], [9.118, 4.307, 23.594], [9.901, 3.298, 17.759], [1.427, 0.805, 23.649], [7.812, 0.908, 19.566], [4.598, 2.535, 17.969], [10.188, 7.832, 19.948], [7.711, 4.281, 19.709], [9.118, 0.804, 23.595], [4.934, 7.334, 16.211], [7.608, 9.743, 17.672], [8.821, 6.115, 19.455], [6.675, 0.805, 23.646], [5.196, 0.726, 19.842], [3.869, 0.808, 23.594], [1.43, 4.309, 23.652], [10.496, 7.808, 22.118], [6.393, 0.758, 18.088], [7.201, 7.789, 16.954], [10.495, 4.304, 22.126], [7.772, 7.835, 19.12], [9.085, 6.058, 21.634], [9.123, 7.809, 23.587], [3.838, 6.053, 21.634], [2.58, 9.56, 23.215], [3.836, 2.56, 21.639], [5.243, 4.301, 22.125], [10.244, 9.628, 17.986], [6.36, 6.051, 21.835], [1.056, 4.532, 18.33], [2.459, 4.444, 19.863], [7.387, 2.612, 17.636], [8.793, 3.029, 16.273], [4.097, 5.593, 16.131], [1.454, 2.839, 14.487], [4.246, 2.485, 16.048], [0.736, 1.358, 15.506], [2.125, 6.498, 18.388], [4.962, 9.653, 17.735], [3.082, 8.42, 14.182], [10.155, 6.126, 17.947], [0.302, 5.664, 15.196], [5.346, 4.06, 15.989], [1.784, 1.708, 13.034], [7.148, 5.164, 12.012], [6.474, 9.06, 15.402], [1.024, 8.489, 15.759], [8.601, 7.138, 15.765], [4.665, 9.226, 15.748], [9.098, 6.185, 13.302], [4.693, 7.785, 19.982], [1.727, 4.634, 14.886], [3.54, 6.926, 13.082]]}, "structure_after_r2SCAN": {"cell_angstrom": [10.5, 10.5, 29.0], "elements": "O O O O Si O Si O O O O O Si O O Si Si Si O Si Si O O O Si O Si O O Si O O O Si O O O O O Si Si O O Si O O O O O Si Si O O O O O O Si Si O Si O O O Si Si O O Si O O Si O Hf Hf O O O O O O O O O O O O Hf O O Hf Hf O O O Hf Hf O O Hf O Hf Hf O Hf Hf Hf Hf O O Hf O Hf O O O O O O O O O O Hf O O O O Hf Hf Hf Hf O O O O Hf O Hf O O Hf O O Ga Ga O Te Ga O O O O O O Ga O O O O Te O O Ga Ga", "tags": "010011110010000101000110111100010010000011101100100010111111000110101101212112222211122112221222111211121121112222121111211121222112122222212111111111111111111111111", "positions_angstrom": [[7.958, 3.794, 7.709], [6.245, 8.568, 10.065], [5.118, 6.359, 5.409], [9.864, 5.05, 6.158], [2.832, 9.8, 9.589], [0.648, 2.917, 9.707], [4.029, 2.901, 10.828], [6.183, 10.366, 11.982], [9.252, 0.925, 7.86], [0.346, 1.408, 5.727], [4.875, 4.119, 11.54], [6.62, 9.999, 7.723], [1.799, 3.466, 8.671], [5.679, 4.941, 7.497], [5.818, 0.955, 5.55], [8.145, 6.554, 12.007], [1.825, 1.175, 6.405], [6.207, 8.748, 11.687], [1.164, 7.209, 6.616], [4.845, 2.131, 6.1], [5.746, 4.946, 5.865], [6.613, 3.895, 9.739], [5.092, 1.733, 10.373], [1.703, 10.051, 6.41], [0.696, 1.429, 10.381], [5.039, 7.908, 12.347], [9.45, 6.23, 14.779], [7.003, 2.508, 11.877], [5.318, 7.782, 7.738], [0.31, 5.913, 7.19], [3.46, 8.271, 6.064], [3.287, 2.256, 12.083], [8.858, 8.914, 8.889], [5.643, 9.071, 8.672], [2.642, 8.995, 10.988], [2.117, 8.838, 8.489], [7.311, 4.863, 5.4], [4.976, 3.59, 5.348], [1.847, 2.175, 7.693], [2.095, 8.552, 6.89], [9.522, 7.536, 9.491], [1.652, 0.5, 14.18], [7.548, 0.686, 9.922], [9.296, 1.217, 6.23], [8.63, 4.934, 15.313], [3.177, 3.541, 9.568], [4.357, 10.012, 8.99], [9.771, 6.56, 8.215], [8.626, 6.614, 10.47], [6.4, 3.652, 8.181], [5.002, 7.804, 6.138], [8.697, 2.614, 5.654], [0.305, 7.889, 10.427], [8.28, 0.032, 5.681], [10.11, 0.29, 10.088], [9.745, 1.881, 15.634], [2.112, 6.725, 12.084], [8.839, 0.042, 9.15], [6.48, 1.181, 11.046], [0.834, 8.831, 12.944], [6.719, 10.214, 6.085], [3.318, 1.574, 5.827], [5.481, 2.404, 7.61], [0.432, 1.684, 11.94], [1.652, 9.338, 14.263], [8.514, 4.124, 6.212], [2.126, 0.731, 9.896], [6.064, 8.851, 5.461], [6.48, 3.983, 11.341], [7.528, 8.027, 12.287], [1.253, 4.799, 7.922], [1.401, 8.085, 11.58], [6.74, 3.113, 21.686], [9.198, 10.13, 19.299], [8.205, 3.111, 23.078], [2.039, 3.1, 18.497], [10.611, 4.897, 19.885], [1.487, 6.614, 21.689], [1.487, 10.118, 21.686], [1.49, 3.117, 21.696], [9.463, 10.127, 21.488], [4.251, 8.367, 23.445], [3.557, 5.885, 14.306], [2.728, 4.922, 16.507], [4.935, 6.006, 17.758], [7.057, 4.859, 23.508], [4.214, 10.128, 21.489], [1.607, 1.068, 18.432], [2.343, 1.364, 16.621], [4.249, 4.865, 23.455], [5.627, 8.362, 21.979], [8.21, 6.61, 23.077], [5.996, 1.698, 15.858], [1.812, 8.366, 23.498], [9.465, 3.114, 21.496], [5.621, 1.364, 21.978], [6.572, 4.824, 18.085], [2.565, 9.658, 18.469], [7.57, 6.456, 17.678], [10.871, 1.367, 21.98], [5.388, 4.789, 19.837], [4.288, 10.138, 19.368], [1.078, 8.399, 17.708], [7.062, 8.362, 23.504], [4.052, 6.565, 19.409], [3.762, 3.19, 19.5], [8.21, 10.115, 23.075], [9.284, 3.201, 19.351], [10.632, 1.48, 19.832], [3.078, 1.273, 19.781], [2.959, 6.614, 23.075], [6.737, 10.113, 21.689], [2.958, 3.115, 23.083], [9.497, 4.866, 23.452], [10.258, 3.779, 17.636], [1.806, 1.364, 23.507], [8.169, 1.448, 19.391], [4.937, 3.008, 17.796], [10.591, 8.383, 19.79], [8.056, 4.82, 19.547], [9.496, 1.363, 23.453], [5.11, 7.831, 16.111], [7.931, 10.257, 17.514], [9.142, 6.635, 19.329], [7.054, 1.364, 23.504], [5.592, 1.241, 19.687], [4.248, 1.367, 23.451], [1.809, 4.868, 23.51], [10.874, 8.367, 21.976], [6.73, 1.285, 17.905], [7.562, 8.317, 16.784], [10.873, 4.863, 21.984], [8.158, 8.39, 19.016], [9.464, 6.616, 21.492], [9.502, 8.368, 23.445], [4.217, 6.612, 21.492], [2.958, 10.118, 23.073], [4.214, 3.119, 21.497], [5.622, 4.86, 21.983], [10.588, 10.217, 17.885], [6.738, 6.61, 21.693], [1.403, 5.045, 18.205], [2.824, 4.987, 19.736], [7.711, 3.14, 17.522], [9.11, 3.456, 16.175], [4.311, 6.058, 16.01], [1.634, 3.203, 14.379], [4.636, 2.97, 15.865], [1.002, 1.733, 15.477], [2.462, 7.012, 18.275], [5.24, 10.213, 17.515], [3.179, 8.759, 14.115], [10.462, 6.629, 17.83], [0.535, 6.038, 15.04], [5.649, 4.577, 15.847], [1.805, 1.998, 12.959], [7.181, 5.236, 12.061], [6.741, 9.473, 15.236], [1.2, 8.874, 15.758], [8.877, 7.578, 15.569], [4.936, 9.66, 15.569], [9.248, 6.366, 13.171], [5.067, 8.328, 19.832], [1.949, 4.988, 14.768], [3.565, 7.247, 13.03]]}, "run_times": ["melt and quench of 2 cells with the learned potential PET-MAD, 64 runs (165 atoms): 2,039 to 6,008 s each on 4 vCPUs (AMD EPYC, Intel Xeon).", "r²SCAN relaxation, 128 runs (165 atoms): 120 to 684 s each on 16 vCPUs (AMD EPYC, Intel Xeon).", "HSE06 single point, 4 runs (165 atoms): 611 to 783 s each on 16 vCPUs (AMD EPYC)."]}